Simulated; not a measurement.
{"formula": "LuMnO3", "space_group": "P6_3cm", "property": "the elastic constants, and the bulk, shear and Young's moduli", "method": {"name": "small strains, starting from the crystal as relaxed in SCAN", "program": "VASP 6.6.1", "run_in": "SCAN", "as_run": ["VASP strained the relaxed crystal, in SCAN."], "in_general": "The cell is strained slightly along each independent direction, its atoms are relaxed, and the elastic constants are read from the stresses, in the ground state's own method and magnetic order. The moduli are Hill's means for a dense polycrystal at 0 K. They say how a perfect crystal gives at first, and nothing of when it yields or breaks. Our DFT code, VASP or ABINIT gives the forces and stresses, and our own scripts fit the constants to them. Outside our DFT code they also relax the atoms, and they correct VASP's stress for its cutoff."}, "notes": ["VASP strained the relaxed crystal, in SCAN."], "structure": {"cell": {"a": 5.99, "c": 11.378}, "sites": [["Lu", "2a", 0, 0, 0], ["Lu", "4b", "1/3", "2/3", 0.0472], ["Mn", "6c", 0.3336, 0, 0.2769], ["O", "2a", 0, 0, 0.3018], ["O", "4b", "1/3", "2/3", 0.2559], ["O", "6c", 0.3035, 0, 0.1132], ["O", "6c", 0.3627, 0, 0.4402]], "relaxed_in": "SCAN", "starting_structure": "a measured one from the Crystallography Open Database"}, "values": {"bulk_modulus_in_GPa": 187, "shear_modulus_in_GPa": 83, "Young's_modulus_in_GPa": 218}, "notes_on_the_results": {"notes": ["Elastic constants in GPa (atoms relaxed under strains of about 1%, x along a and y in the plane of a and b, averaged over magnetic domains): C₁₁ = 253, C₁₂ = 131, C₁₃ = 143, C₃₃ = 378, C₄₄ = 107.", "A polycrystal, by Hill's mean: bulk modulus 187 GPa, shear modulus 83.3 GPa, Young's modulus 218 GPa, Poisson's ratio 0.31."]}, "run_times": {"this_calculation": ["The learned potential PET-OMat, finite-difference Hessian to precondition DFT's relaxation, 9 runs (30 atoms): 16 to 26 s each on 4 vCPUs, summing to 3.1 min.", "VASP, SCAN relaxation in a fixed cell for the elastic constants, 9 runs (30 atoms, 64 k-points, spin-polarised): from 70 min (3 steps) to 3.6 h (6 steps) on 32 vCPUs, summing to 19 h.", "Together these used 598 vCPU-hours."]}}